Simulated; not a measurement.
{"formula": "Zn2InO2(PO4)", "space_group": "C2/c", "property": "band gap", "method": {"name": "HSE06, without phonons or spin–orbit coupling, but for the values that name the coupling", "program": "dft"}, "notes": ["Coordinates of k are in the reciprocal axes of the conventional cell."], "structure": {"cell": {"a": 11.473, "b": 6.41, "c": 6.545, "beta": 105.05}, "sites": [["Zn", "8f", 0.2326, 0.0837, 0.1397], ["In", "4e", 0, 0.8083, 0.25], ["P", "4e", 0, 0.3308, 0.25], ["O", "8f", 0.039, 0.1817, 0.0942], ["O", "8f", 0.1018, 0.4732, 0.3688], ["O", "8f", 0.1861, 0.1319, 0.8147]], "relaxed_in": "r²SCAN", "starting_structure": "a calculated one from the Alexandria database"}, "values": {"band_gap_eV": 4.07, "gap_type": "indirect", "valence_top_at": "zone-boundary point k = (1, 0, −0.5)", "conduction_bottom_at": "Γ", "least_direct_gap_eV": 4.16, "least_direct_gap_at": "Γ", "band_gap_with_spin_orbit_eV": 4.07}, "ground_state": {"method": "r²SCAN", "program": "dft", "energy_above_hull_meV_per_atom": 36, "band_gap_eV": 2.8, "magnetic_order": "none"}, "notes_on_the_results": {"notes": ["Spin–orbit coupling doesn't change the gap in r²SCAN on this structure, and so is taken not to change HSE06's."], "on_the_method": {"known_error": "In our tests on crystals other than halides to which it gave 4 to 6 eV, HSE06 missed 14 measured band gaps by 0.4 eV on average, nearly always too narrow, and 28 edges of absorption by as much, either way."}}, "run_times": {"this_property": ["HSE06 single point with band energies (20 atoms, 48 k-points, bands at 3 k-points): 28 s on 16 vCPUs (AMD EPYC).", "r²SCAN+SOC single point with band energies (20 atoms, 48 k-points, with a search for the band edges over many further k-points): 23 s on 16 vCPUs (AMD EPYC).", "Together these used 14 vCPU-minutes.", "Of these, the runs added for a study of the band edges with spin–orbit coupling (methods run: r²SCAN+SOC) used 6.1 vCPU-minutes.", "A calculation may also rest on runs that weren't added for it."]}}